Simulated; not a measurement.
{"material": "GaN with Sc on 8.33% of the cation sites, as a (0001) film at -2% biaxial strain", "series": ["GaN with 4 Sc on cation sites, in a cell of 48 formula units, as a film: the strain changes", "GaN with 4 X on cation sites, in a cell of 48 formula units, as a film at -2% strain: the element X changes", "GaN with n Sc on cation sites, in a cell of 48 formula units, as a film at -2% strain: the number n changes"], "method": "Plane-wave PAW DFT in our DFT code, with static nuclei, in a neutral periodic cell of 48 formula units, Ga44Sc4N48. Structures were searched with the learned potential PET-MAD, which also proposed the steps, and relaxed on r²SCAN+rVV10's forces at the k-point (¼, ¼, ¼). Values in r²SCAN, PBEsol and LDA are each relaxed again in that functional, on its own lattice, and HSE06's are single points on the r²SCAN+rVV10 structures. Energies, gaps and charges are taken on four k-points that include Γ, after a search for lower electronic states, which also tries spin in the main method, and in the others if the gap is narrow. A gap is between the last filled and the first empty level there, a defect's included. The smooth cutoff is centred at 570 eV, or 510 eV in HSE06. The film is a bulk cell with no surfaces, whose plane is held at this strain from the same composition's stress-free wurtzite phase (positive is tensile). Its height is free. The cations are in one fixed quasi-random arrangement. Coordinations are Hoppe's effective ones, with their weighted bond lengths. The layered structure is the wurtzite's own cell, relaxed with each column's mean buckling held at zero, so it needn't be a minimum. Two cells' levels are lined up by the mean electrostatic potential at their N atoms. There is no vibrational, surface or interface energy.", "known_errors": ["The checks against measurements give mean differences, for r²SCAN+rVV10 unless another method is named. Our marks were set beforehand. A value's is in brackets, and changes between compositions or stresses have to be within 50% of their size, with 80% going the right way.", "The lattice constant a, against AlScN and GaScN films: 0.8% off on 13 values (mark 1%); the changes are 31% off; 9 of 9 go the right way. This met our marks.", "The ratio c/a, against AlScN, AlBN, GaScN and ZnMgO films: 0.9% off on 20 values (mark 1.5%); the changes are 33% off; 12 of 12 go the right way. This met our marks.", "The HSE06 gap, against AlScN, AlBN, AlYN and ZnMgO films: 12% off on 13 values (mark 10%); the changes are 39% off; 7 of 8 go the right way. This missed our marks.", "The dopant's share past which rock salt is lower than wurtzite, against where it first appears in films: 33% off on 4 values (mark 25%). This missed our marks. It's 49% against 35 to 40% in AlScN, 37% against 58% in ZnMgO, and 19% against 30% in AlCrN.", "Other dopants weren't checked, nor the effects of vacancies or strain.", "VASP's r²SCAN+rVV10 differs by 1% on 7 energies (of 339 meV per formula unit on average).", "In undoped crystals, on 33 energies (of 350 meV per formula unit on average), the differences from the RPA are 3% for r²SCAN+rVV10, 5% for r²SCAN, 9% for PBEsol, 6% for LDA and 4% for HSE06.", "A doped cell's stress-free phases are searched twice, the second time harder. So a lower form may remain.", "Another quasi-random arrangement of the dopants changed 36 energies between phases by 5% on average, and 27 meV per formula unit at most."], "energy_over_the_wurtzite_phase_meV_per_formula_unit": {"layered hexagonal (held flat)": {"r²SCAN+rVV10": 624.9, "r²SCAN": 603.7, "PBEsol": 590.0, "LDA": 623.2, "HSE06": 613.3, "methods_agree_on_the_sign": "yes"}}, "lowest_of_these": {"r²SCAN+rVV10": "wurtzite", "r²SCAN": "wurtzite", "PBEsol": "wurtzite", "LDA": "wurtzite", "HSE06": "wurtzite"}, "changes": {"from": "GaN with Sc on 8.33% of the cation sites, as a (0001) film at 0% biaxial strain", "the layered hexagonal (held flat) phase's energy over the wurtzite phase's, in meV per formula unit": {"r²SCAN+rVV10": 110.5, "r²SCAN": 95.9, "PBEsol": 101.4, "LDA": 111.0, "HSE06": 98.3, "methods_agree_on_the_sign": "yes"}, "the wurtzite phase's gap, in eV": {"r²SCAN+rVV10": 0.09, "r²SCAN": 0.09, "PBEsol": 0.07, "LDA": 0.06, "HSE06": 0.11, "methods_agree_on_the_sign": "yes"}, "the wurtzite phase's last filled and first empty levels, in eV": {"HSE06": [0.02, 0.13]}}, "phases": {"wurtzite": {"search": "PET-MAD relaxed 17 starts, of which 17 kept this phase, and r²SCAN+rVV10 refined 1.", "r²SCAN+rVV10": {"a_A": 3.141, "c_A": 5.251, "c_over_a": 1.672, "mean_u": 0.3724, "least_and_most_buckling_of_a_column_A": [0.61, 0.7], "volume_per_cation_site_A3": 22.44, "by_element": {"Ga": {"coordination": 4.0, "bond_A": 1.93, "bader_charge_e": 1.67}, "Sc": {"coordination": 4.0, "bond_A": 2.043, "bader_charge_e": 1.89}, "N": {"coordination": 4.0, "bond_A": 1.936, "bader_charge_e": -1.69}}, "mean_stress_in_the_plane_GPa": -8.8}, "r²SCAN": {"a_A": 3.148, "c_A": 5.261}, "PBEsol": {"a_A": 3.146, "c_A": 5.261}, "LDA": {"a_A": 3.116, "c_A": 5.216}, "gap_eV": {"r²SCAN+rVV10": 2.65, "r²SCAN": 2.65, "PBEsol": 2.17, "LDA": 2.4, "HSE06": 3.54}}, "layered hexagonal (held flat)": {"r²SCAN+rVV10": {"a_A": 3.141, "c_A": 5.425, "c_over_a": 1.727, "mean_u": 0.5, "least_and_most_buckling_of_a_column_A": [0.0, 0.0], "volume_per_cation_site_A3": 23.18, "by_element": {"Ga": {"coordination": 3.1, "bond_A": 1.826, "bader_charge_e": 1.67}, "Sc": {"coordination": 4.2, "bond_A": 2.05, "bader_charge_e": 1.91}, "N": {"coordination": 3.1, "bond_A": 1.836, "bader_charge_e": -1.69}}, "mean_stress_in_the_plane_GPa": -24.1}, "r²SCAN": {"a_A": 3.148, "c_A": 5.597}, "PBEsol": {"a_A": 3.146, "c_A": 5.542}, "LDA": {"a_A": 3.116, "c_A": 5.456}, "gap_eV": {"r²SCAN+rVV10": 2.52, "r²SCAN": 2.43, "PBEsol": 1.95, "LDA": 2.17, "HSE06": 3.36}, "last_filled_and_first_empty_levels'_shifts_from_the_wurtzite_phase_eV": {"HSE06": [0.01, -0.17]}}}, "r²SCAN+rVV10_structure_of_the_wurtzite_phase": {"cell_A": [[9.424, 0.0, 0.0], [0.0, 10.882, 0.0], [0.0, 0.0, 10.503]], "fractional_positions": {"Ga": "0.9994 0.0010 0.0002; 0.1658 0.2501 0.9995; 0.0008 0.1669 0.2503; 0.1631 0.4160 0.2480; 0.9974 0.9998 0.5000; 0.1636 0.2508 0.4998; 0.0000 0.1669 0.7497; 0.1648 0.4170 0.7524; 0.9990 0.5003 0.9999; 0.1653 0.7497 0.0002; 0.0011 0.6667 0.2500; 0.1638 0.9160 0.2475; 0.9969 0.4992 0.5004; 0.1631 0.7514 0.4996; 0.0004 0.6659 0.7497; 0.1643 0.9162 0.7534; 0.3327 0.0000 0.0006; 0.5004 0.2483 0.0028; 0.3312 0.1686 0.2481; 0.5021 0.4129 0.2483; 0.5030 0.2477 0.4970; 0.3321 0.1645 0.7521; 0.3320 0.5009 0.0043; 0.4985 0.7510 0.9973; 0.3313 0.6709 0.2482; 0.5004 0.9183 0.2471; 0.5023 0.7518 0.5029; 0.3308 0.6690 0.7517; 0.5008 0.9171 0.7529; 0.6677 0.0003 0.9999; 0.8335 0.2495 0.9998; 0.6681 0.1655 0.2499; 0.8349 0.4137 0.2501; 0.6703 0.9989 0.4997; 0.8335 0.2494 0.4997; 0.6679 0.1635 0.7492; 0.8361 0.4159 0.7504; 0.6681 0.4987 0.0008; 0.8356 0.7515 0.9978; 0.8357 0.9188 0.2496; 0.6716 0.4993 0.5015; 0.8346 0.7505 0.5029; 0.6690 0.6684 0.7502; 0.8348 0.9174 0.7504", "Sc": "0.3333 0.0001 0.4988; 0.5006 0.4145 0.7521; 0.3318 0.5015 0.4939; 0.6668 0.6679 0.2497", "N": "0.0002 0.0024 0.1850; 0.1653 0.2506 0.1842; 0.9990 0.1653 0.4363; 0.1551 0.4130 0.4314; 0.0003 0.0008 0.6861; 0.1669 0.2503 0.6867; 0.9998 0.1669 0.9351; 0.1661 0.4170 0.9384; 0.9984 0.5007 0.1851; 0.1649 0.7498 0.1848; 0.9986 0.6650 0.4365; 0.1565 0.9141 0.4315; 0.0003 0.4995 0.6863; 0.1650 0.7515 0.6860; 0.0002 0.6660 0.9348; 0.1653 0.9164 0.9387; 0.3316 0.0011 0.1877; 0.5004 0.2466 0.1871; 0.3317 0.1761 0.4317; 0.5111 0.4128 0.4340; 0.3317 0.9977 0.6957; 0.4998 0.2390 0.6816; 0.3330 0.1671 0.9378; 0.4986 0.4162 0.9480; 0.3331 0.5006 0.1919; 0.4919 0.7549 0.1801; 0.3334 0.6792 0.4325; 0.5103 0.9139 0.4316; 0.3258 0.5043 0.6894; 0.4996 0.7504 0.6892; 0.3318 0.6667 0.9371; 0.5005 0.9180 0.9376; 0.6682 0.0000 0.1850; 0.8345 0.2482 0.1856; 0.6693 0.1643 0.4353; 0.8340 0.4149 0.4356; 0.6679 0.9976 0.6858; 0.8332 0.2495 0.6858; 0.6667 0.1668 0.9355; 0.8339 0.4157 0.9357; 0.6688 0.4918 0.1840; 0.8424 0.7553 0.1819; 0.6678 0.6663 0.4463; 0.8341 0.9154 0.4357; 0.6757 0.5035 0.6855; 0.8357 0.7517 0.6882; 0.6671 0.6667 0.9376; 0.8337 0.9179 0.9353"}}, "run_times": ["one phase's search with PET-MAD, and its r²SCAN+rVV10 relaxations in our DFT code (96 atoms): 119 s on 4 vCPUs (AMD EPYC).", "one phase's search with PET-MAD, and its r²SCAN+rVV10 relaxations in our DFT code (96 atoms): 130 s on 8 vCPUs (AMD EPYC).", "one phase's r²SCAN+rVV10 relaxations in our DFT code as a clamped film, with starts and steps from PET-MAD (96 atoms): 89 s on 8 vCPUs (Intel Xeon).", "one route's r²SCAN+rVV10 relaxations and elastic bands in our DFT code, with starts and steps from PET-MAD (96 atoms): 2,199 s on 8 vCPUs (Intel Xeon).", "r²SCAN+rVV10 single points in our DFT code, with a search for lower electronic states and Bader charges (96 atoms): 1,577 s on 8 vCPUs (Intel Xeon).", "the phases, bands and saddle relaxed again in r²SCAN, in our DFT code, with steps from PET-MAD (96 atoms): 2,235 s on 8 vCPUs (Intel Xeon).", "r²SCAN single points in our DFT code, with a search for lower electronic states (96 atoms): 254 s on 8 vCPUs (AMD EPYC).", "the phases, bands and saddle relaxed again in PBEsol, in our DFT code, with steps from PET-MAD (96 atoms): 2,727 s on 8 vCPUs (Intel Xeon).", "PBEsol single points in our DFT code, with a search for lower electronic states (96 atoms): 135 s on 8 vCPUs (Intel Xeon).", "the phases, bands and saddle relaxed again in LDA, in our DFT code, with steps from PET-MAD (96 atoms): 1,846 s on 8 vCPUs (Intel Xeon).", "LDA single points in our DFT code, with a search for lower electronic states (96 atoms): 94 s on 8 vCPUs (AMD EPYC 9755).", "HSE06 single points in our DFT code, with a search for lower electronic states (96 atoms): 1,501 s on 16 vCPUs (Intel Xeon)."]}